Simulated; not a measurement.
{"what": "Modifying a surface, as before an etch: added HF, on AlN(10-10), with one F on each top Al and one H on each top N", "coverage": "8 HF molecules in the cell, which is 8.6 per nm², or 4/3 for each (1×1) cell of the unreconstructed face", "series": "The coverage changes, through 1, 2, 4, 6 and 8 in the cell.", "method": "Plane-wave PAW DFT in our DFT code, with a smooth cutoff centred on 570 eV, a Γ-centred 2×2 mesh, a dipole correction, and Gaussian smearing of 0.02 eV, extrapolated to zero. Slabs and gases were relaxed in r²SCAN+rVV10. RPBE, rev-vdW-DF2 and HSE06 are single points on the r²SCAN+rVV10 structures and lattice, and of those only rev-vdW-DF2 has dispersion. The cell keeps the untreated lattice, so a modified layer can be strained. Energies have no zero-point, thermal or spin–orbit terms, and none is a barrier. Each slab's energy had a search for lower electronic states, spin-polarised ones included (a lighter one in HSE06). Each gas is the lowest of a few shapes, in each functional's own lowest spin, which needn't be the measured ground state.", "starting_surface": "Al₄₈F₁₂H₁₂N₄₈, over 92.6 Å². The slab was cut from the bulk crystal, with 4 bilayers and the same ending on its back. That and the lowest 2 bilayers are held. The best arrangements from annealing with the learned potential PET-MAD-S were at most 0.01 eV lower in DFT.", "search": "Basin hopping with short anneals, on the learned potentials PET-MAD-XS and PET-MAD-S (1.6), which have no spin, tried 18,255 structures, with the added atoms on the surface, in its bonds and beneath it. From the lowest, 400 more were tried on another learned potential. The lowest structures on like materials and at a neighbouring coverage (after a further search) were also tried here, first on a learned potential. The surface's own atoms could move, but none was added or lost. A structure didn't count if a molecule had come off (but for a hydride that hydrogen bonds hold), if two like added atoms had bonded, if one lay among the held atoms, or if it stood over 6 Å above the starting top. DFT calculated 20 of them and relaxed 20, with PET-MAD-S choosing the optimiser's steps. The lowest in this cell needn't be the real surface's form, nor one that it can reach.", "known_errors": "This surface's values haven't been checked against measurements. On elemental metals, r²SCAN+rVV10 overbound 14 measured adatoms by a mean 12% of their bonds (0.41 eV), and RPBE erred by 5%. Against nine measured enthalpies of reactions among main-group gases, the bare electronic energies were off by a mean 2% (0.16 eV) in r²SCAN+rVV10, 8% in RPBE, 5% in rev-vdW-DF2 and 2% in HSE06. Against four of tungsten's fluorides, which also lack spin–orbit coupling, r²SCAN+rVV10 overbound by a mean 7% (0.9 eV). Removal energies haven't been checked against measurements, and aren't etch rates. They can jump by several eV between coverages, with how well the hole heals. Of about 1,600 whose remaining atoms another calculation also reached, a fifth were over 10% lower with the rest in its lowest known form. RPBE's removal energies can be far below the others'. In one test each on Si, TiN and HfO₂, relaxing the slabs in RPBE at its own volume raised them by 1, 5 and 19% (up to 0.65 eV), which closed under a fifth of that difference. A second search, twice as hard and from another seed, ended over 0.05 eV a cell above or below the first in 3 of 78 plain overlayers, and in 33 of 76 rebuilt layers. Those 33 differed by a median 3% of the mean reaction energy (0.04 eV), and four by over 10%. On the same structures and one k-point, VASP differed from our DFT code by a mean 0.7% in both 173 reaction energies (0.01 eV) and 100 removal energies (0.03 eV). Lower structures can still have been missed. A rebuilt layer's shift of levels depends on the structure that its search ended in, which all the methods share. In 76 such layers a second search moved it by a mean 22% (0.24 eV) in r²SCAN+rVV10, and by up to 2 eV, with a change of sign. It moved 78 plain overlayers' shifts by a mean 4%, and seven of those by 0.05 to 0.5 eV.", "lowest_structure_in_r²SCAN+rVV10": "Back bonds broken in the cell: 8 (4 of them to the starting surface's bridging OH, NHₓ or F). Added atoms that lie beneath a neighbour, other than H on N, O or a halogen: 0. Atoms other than H, N, O, S and halogens that lie over 1.2 Å from the starting places that they best match: 2 Al (up to 2.8 Å; 2 lifted by over 1.5 Å, and at most 2.7). Still whole: 0 of the 8 HF. Formed, and still on the surface: 2 NH₃ (2 bonded to an atom of the surface).", "reaction_energies_eV (negative is downhill)": [{"reaction": "HF(g) → HF(surface, split or whole)", "mean_from_the_starting_surface": {"r²SCAN+rVV10": -1.47, "RPBE": -1.01, "rev-vdW-DF2": -1.31, "HSE06": -1.23}, "methods_on_its_sign": "they agree", "mean_from_6_to_8_in_the_cell": {"r²SCAN+rVV10": -1.9, "RPBE": -1.22, "rev-vdW-DF2": -1.68, "HSE06": -1.61}}], "taking_off_an_atom": {"about": "The energy to take one atom of the surface into the gas, alone or with ligands from within 5 Å. PET-MAD-S ranked up to 12 unlike atoms that have enough within that reach, mostly with only their own and the nearest others, and DFT relaxed what the easiest of those left behind. That had no further search, so each value is an upper bound on its reaction's energy in this cell. A lone atom was taken from a modified site. Bonds and moves are net changes, since a like atom can drop into the hole. Only these products were tried.", "from_this_surface": [{"leaves_as": "NH₃(g)", "its_unpaired_electrons_in_r²SCAN+rVV10": 0, "energy_eV": {"r²SCAN+rVV10": 1.73, "RPBE": 1.25, "rev-vdW-DF2": 1.63, "HSE06": 1.54}, "methods_on_the_sign": "they agree", "bonds_cut": {"Al–N": 1}, "its_ligands": "It had 3 of its 3 ligands already.", "atoms_tried": 3, "largest_move_of_the_rest_Å": 1.37}, {"leaves_as": "AlF₃(g)", "its_unpaired_electrons_in_r²SCAN+rVV10": 0, "energy_eV": {"r²SCAN+rVV10": 3.04, "RPBE": 2.12, "rev-vdW-DF2": 2.7, "HSE06": 2.58}, "methods_on_the_sign": "they agree", "bonds_cut": {"Al–N": 1, "Al–F": 1}, "its_ligands": "It had 3 of its 3 ligands already.", "atoms_tried": 1, "largest_move_of_the_rest_Å": 3.13}]}, "the_modified_layer": {"about": "All in r²SCAN+rVV10, as means over each group. For the surface's own atoms, two numbers are the values before and after the modification. Bonds are judged by distance. A back bond joins two of the starting surface's atoms, other than H and terminal groups, and counts as broken once it's 25% longer or another atom has gone into it. ICOHP (more negative for a stronger covalent bond, and not a bond energy) and the bond order ICOBI come from our DFT code's own, still provisional projection, and compare only between bonds of the same elements. Bader's charges are left out where their basins are in doubt. Löwdin's depend on the projection, and show only trends. The starting surface already has atoms like the added ones, so which count as added, here and in the structure, goes only by matching their places, and differs from the net change. That also counts any contact that has only slipped across our limit for a bond, with hardly a move.", "added_atoms": [{"atoms": "4 F, bonded to 1 Al", "height_over_those_Å": 0.57, "Bader_charge_e": -0.89, "Löwdin_charge_e": -0.57, "F–Al": {"length_Å": 1.684, "ICOHP_eV": -7.07, "ICOBI": 0.57}}, {"atoms": "4 F, bonded to 2 Al", "height_over_those_Å": 0.92, "Bader_charge_e": -0.92, "Löwdin_charge_e": -0.46, "F–Al": {"length_Å": 1.827, "range_Å": [1.79, 1.87], "ICOHP_eV": -5.06, "ICOBI": 0.37}}, {"atoms": "8 H, bonded to 1 N", "height_over_those_Å": 0.44, "Bader_charge_e": 0.42, "Löwdin_charge_e": 0.33, "H–N": {"length_Å": 1.021, "ICOHP_eV": -9.04, "ICOBI": 0.83}}], "net_change_in_the_count_of_F_atoms, by_their_bonds_to_atoms_other_than_H": {"F with 1": 2, "F with 2": 6}, "lowest_and_highest_added_atom_over_the_starting_top_Å": [-1.89, 3.08], "mean_distance_to_the_nearest_like_added_atom_Å": {"H": 1.78, "F": 3.5}, "the_surface's_atoms": [{"atoms": "8 Al, bonded to 1 F of the added atoms", "rise_Å": 0.09, "Bader_charge_e": [2.52, 2.55], "change_of_Löwdin_charge_e": 0.06, "back_bonds_an_atom": {"before": 3.5, "kept": 3.0, "broken": 0.5}, "kept_back_bonds": {"to": "N", "length_Å": [1.886, 1.897], "ICOHP_eV": [-5.53, -5.45], "ICOBI": [0.591, 0.575]}}, {"atoms": "2 lifted Al, bonded to 2 F of the added atoms", "rise_Å": 2.69, "Bader_charge_e": [2.53, 2.62], "change_of_Löwdin_charge_e": 0.25, "back_bonds_an_atom": {"before": 3.0, "kept": 1.0, "broken": 2.0}, "kept_back_bonds": {"to": "N", "length_Å": [1.893, 1.987], "ICOHP_eV": [-5.48, -4.27], "ICOBI": [0.567, 0.432]}}, {"atoms": "4 N, bonded to 1 H of the added atoms", "rise_Å": -0.04, "Bader_charge_e": [-2.49, -2.08], "change_of_Löwdin_charge_e": 0.09, "back_bonds_an_atom": {"before": 4.0, "kept": 3.0, "broken": 1.0}, "kept_back_bonds": {"to": "Al", "length_Å": [1.881, 1.905], "ICOHP_eV": [-5.67, -5.5], "ICOBI": [0.608, 0.572]}}, {"atoms": "2 lifted N, bonded to 2 H of the added atoms", "rise_Å": 3.7, "Bader_charge_e": [-2.09, -1.27], "change_of_Löwdin_charge_e": 0.25, "back_bonds_an_atom": {"before": 3.0, "kept": 1.0, "broken": 2.0}, "kept_back_bonds": {"to": "Al", "length_Å": [1.893, 1.987], "ICOHP_eV": [-5.48, -4.27], "ICOBI": [0.567, 0.432]}}], "broken_back_bonds_in_the_cell": 8}, "levels_eV": {"about": "The edges are the highest filled and lowest empty levels on the mesh, from the vacuum over the top face. The whole slab's are often states of its untreated back, so the upper half's take only levels with a third or more of their weight above about the starting slab's middle, and can jump by 1 eV or more as a level crosses that share. They are a thin slab's, which may be surface states, and aren't the bulk's ionisation energy or electron affinity.", "edges": {"r²SCAN+rVV10": {"before": {"whole_slab": [-8.54, -3.28], "upper_half": [-8.54, -3.28]}, "after": {"whole_slab": [-7.44, -2.17], "upper_half": [-7.44, -2.17]}}, "HSE06": {"before": {"whole_slab": [-9.17, -3.14], "upper_half": [-9.17, -3.14]}, "after": {"whole_slab": [-8.08, -2.02], "upper_half": [-8.08, -2.02]}}}, "rise_of_the_vacuum_level_over_the_held_atoms'_potential": {"r²SCAN+rVV10": -1.1, "RPBE": -1.07, "rev-vdW-DF2": -1.08, "HSE06": -1.1}}, "other_structures": {"others_that_r²SCAN+rVV10_relaxed_to_within_0.01_to_0.2_eV_a_cell": 1, "some_with_other_sites_or_bonds (which needn't be the next lowest)": [{"r²SCAN+rVV10_energy_above_this_one_eV_a_cell": 0.23, "added_atoms": "8 H bonded to 1 N; 5 F bonded to 2 Al; 2 F bonded to 1 Al; 1 F bonded to 1 Al, with at least one of those over 0.6 Å above it. Broken bonds of the surface's own: 8."}]}, "structure": {"about": "Relaxed in r²SCAN+rVV10, in Cartesian Å, and without its 72 deepest atoms.", "cell": [[10.556, 0.0, 0.0], [-4.685, 8.773, 0.0], [0.0, 0.0, 32.0]], "added": ["H 5.00 5.47 17.16", "H 8.71 1.81 17.16", "F 7.38 4.71 15.86", "F 3.33 8.18 15.86", "F 5.90 1.53 15.72", "F -3.76 7.64 15.72", "H 4.40 4.96 15.72", "H 9.46 2.03 15.72", "F 1.40 3.96 13.93", "F -0.86 8.21 13.91", "F 4.64 7.78 12.25", "F 6.99 3.39 12.25", "H 4.96 5.16 12.23", "H 8.99 1.67 12.23", "H 7.29 0.77 12.19", "H 6.65 6.06 12.19"], "others": ["N 4.89 5.73 16.19", "N 8.56 2.04 16.19", "H 8.20 3.00 16.15", "H 4.29 6.56 16.15", "Al 7.33 0.82 15.22", "Al 6.59 6.06 15.22", "F 1.57 8.39 14.08", "F 3.86 3.92 14.08", "F 0.07 1.90 14.08", "F -2.37 6.28 14.08", "F 5.75 5.91 13.72", "F 7.92 1.43 13.72", "H 4.26 1.99 13.46", "H 1.45 0.49 13.46", "H 1.90 6.38 13.44", "H -0.88 4.89 13.44", "Al 2.83 4.29 12.77", "Al 0.33 2.96 12.77", "Al 0.48 8.68 12.73", "Al -2.01 7.35 12.73", "N 1.65 0.15 12.51", "N 4.44 1.64 12.51", "N 2.10 6.04 12.50", "N -0.71 4.54 12.50", "Al 2.75 1.44 11.65", "N 1.88 3.08 11.64", "Al 0.41 5.82 11.63", "N -0.46 7.45 11.61", "Al 5.38 2.94 11.60", "Al 0.04 0.09 11.60", "N 4.44 4.54 11.59", "N -0.77 1.76 11.59", "Al 3.05 7.33 11.58", "Al -2.31 4.47 11.58", "N 6.78 0.14 11.57", "N -3.09 6.14 11.57", "Al 1.58 3.62 9.87", "Al -0.76 8.02 9.86", "N 3.03 0.92 9.85", "N 0.69 5.30 9.84", "N 5.74 2.42 9.84", "N -4.42 8.27 9.84", "N -2.07 3.88 9.83", "N 3.40 6.80 9.83", "Al -1.17 2.22 9.83", "Al 4.28 5.13 9.83", "Al -3.51 6.61 9.82", "Al 6.62 0.74 9.82"]}, "run_times": ["r²SCAN+rVV10 relaxation of the starting surface in our DFT code, with other functionals' single points (120 atoms): 340 s on 16 vCPUs (AMD EPYC).", "r²SCAN+rVV10 relaxations of a gas in our DFT code, with other functionals' single points, 3 runs (2 to 4 atoms): 56 to 1,851 s each on 8 vCPUs (AMD EPYC).", "relaxations with the treatment undone, on the learned potential PET-MAD-S (1.6): 40 s on 16 vCPUs (AMD EPYC 9755).", "HSE06 single points in our DFT code, from r²SCAN+rVV10's states (120 atoms): 634 s on 32 vCPUs (AMD EPYC 9755).", "basin hopping on the learned potentials PET-MAD-XS and PET-MAD-S (1.6), 3 runs (136 atoms): 5,052 to 5,707 s each on 16 vCPUs (AMD EPYC).", "random changes to structures, with no calculation, 2 runs: 7 to 8 s each on 4 vCPUs (AMD EPYC, Intel Xeon).", "relaxations with a learned potential, and not DFT, 5 runs (136 atoms): 2 to 38 s each on one shared H100.", "r²SCAN+rVV10 relaxations of a coverage's candidates in our DFT code, with other functionals' single points (136 atoms): 1,784 s on 16 vCPUs (AMD EPYC).", "r²SCAN+rVV10 relaxations of the surfaces that products leave behind, in our DFT code, with other functionals' single points, 2 runs (132 atoms): 735 to 764 s each on 16 vCPUs (AMD EPYC 9755, Intel Xeon).", "HSE06 single points in our DFT code, from r²SCAN+rVV10's states (136 atoms): 89 s on one H100."]}